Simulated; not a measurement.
{"material": "monolayer WSe₂ on Ag(100)", "family": "contacts to monolayer semiconductors", "design": {"channel": "WSe2", "contact": "Ag", "face": "(100)"}, "system": "monolayer WSe₂ on Ag(100)", "channel": "WSe₂", "contact": "Ag", "contact_structure": "fcc", "contact_face": "(100)", "method": "One unstrained sheet on a slab of the contact, relaxed in r²SCAN+rVV10 by our DFT code, with 0.1 eV of Gaussian smearing, from a structure that the learned potential PET-MAD had chosen and relaxed. The Fermi level and the electrostatic potential are from r²SCAN+rVV10 single points in our DFT code. The work of separation is from r²SCAN+rVV10 single points on the whole and its two parts, in our DFT code. The free sheet's HSE06 band edges, from our DFT code, with corrections for spin–orbit coupling and the k-mesh from r²SCAN+rVV10 in VASP 6.6.1 (our patched build), are placed by the electrostatic potential at the sheet's innermost atoms. The values are the cells' weighted mean. The sheet can shift the work function even of this contact's underside, so that is taken from a single point on each bare slab, with the contact's atoms left in place, in r²SCAN+rVV10 in our DFT code. The change in the vacuum level is counted from that bare underside too, so it includes any change that the sheet makes by moving the contact's top atoms.", "check_against_measurements": {"summary": "Against published spectra of 18 monolayers on clean conductors (such as those of Bruix et al.), hole barriers were 0.20 eV off (root mean square, and 0.64 at worst), and the change from one channel to another 0.13 eV off, while three monolayer transistors' electron barriers (Xing et al. and Liu et al.) were 0.16 to 0.63 eV under the calculated ones. The change from one contact to another is much less sure: in those spectra it was 0.23 eV off, no better than predicting no change (0.20), and in devices, mostly of thicker flakes that were calculated as one sheet, it was 0.34 eV off against 0.42, a gain that rests on one laboratory's series, with only 5 of 14 large calculated changes measured at half their size or more. One more measured contact gave no result, as its relaxation didn't settle. A later comparison, with one spectrum each of MoSSe, WSSe, PtTe₂, phosphorene, arsenene and PbI₂ (such as that of Sakano et al.), was worse: their hole barriers were 0.38 eV off (0.73 for phosphorene), and a change of channel 0.41 eV, against 0.73 for predicting none. Beyond those, only the dichalcogenides of Mo and W, PtSe₂, InSe and GaSe were compared. The other properties, the metallic compounds and most of the other contacts weren't.", "properties": {"electron barrier": {"bar": "missed, with an error of 0.23 eV in a change of contact in spectra, against 0.20 for predicting no change, though it met the bar in devices and, over all the spectra, for a change of channel", "least_change_taken_as_resolved": "0.45 eV"}, "hole barrier": {"bar": "missed, with an error of 0.23 eV in a change of contact in spectra, against 0.20 for predicting no change, though it met the bar in devices and, over all the spectra, for a change of channel", "least_change_taken_as_resolved": "0.45 eV"}}, "failed": {"a barrier's change between two contacts, against spectra": "an error in a change of 0.23 eV, against a bar of 0.40 and 0.20 for predicting no change, though it beat that against devices"}}, "limits": "This is an ideal, clean and static contact to an undoped sheet, unlike a metal that is evaporated straight onto one. The free sheet's edges are moved rigidly, which leaves out the contact's screening of the gap and the mixing of their states. Barriers read from transistors can be far lower. Only pure Fe, Co and Ni have spin, and no charge density wave is looked for, though a contact's free top layer can relax into one. A thin slab's work function and the change in its vacuum level swing with its thickness, and the sheet can settle differently on each slab. Here the two slabs' changes are 0.15 eV apart (3.5% of the work function).", "caution": "Some of these results are doubtful; see the notes after them.", "definitions": "The electron barrier is the sheet's conduction edge less the Fermi level, and the hole barrier the Fermi level less its valence edge. The spacing is between the two facing planes of atoms. The work of separation parts the two without letting either relax.", "free_sheet": {"structure": "2H", "lattice_A": [3.299, 3.299], "ionisation_energy_eV": 5.229, "electron_affinity_eV": 3.48}, "values": {"electron_barrier_eV": 0.589, "hole_barrier_eV": 1.16, "work_function_of_slab_underside_eV": 4.256, "vacuum_level_change_on_adding_sheet_eV": -0.162, "rigid_work_of_separation_J_per_m2": 0.707, "spacing_between_outer_planes_A": 2.767}, "cells": [{"contact_thickness": "5 planes", "contact_strains": [0.0014, -0.0089], "area_A2": 65.97, "weight": 0.5, "values": {"electron_barrier_eV": 0.613, "hole_barrier_eV": 1.136, "work_function_of_slab_underside_eV": 4.209, "vacuum_level_change_on_adding_sheet_eV": -0.086, "rigid_work_of_separation_J_per_m2": 0.72, "spacing_between_outer_planes_A": 2.766}, "largest_force_eV_per_A": 0.014, "structure_from_learned_potential": {"cell_A": [[0.0, 5.714, 0.0], [-11.546, -2.857, 0.0], [0.0, 0.0, 28.328]], "symbols": ["W", "Se", "Se", "W", "Se", "Se", "W", "Se", "Se", "W", "Se", "Se", "W", "Se", "Se", "W", "Se", "Se", "W", "Se", "Se", "Ag", "Ag", "Ag", "Ag", "Ag", "Ag", "Ag", "Ag", "Ag", "Ag", "Ag", "Ag", "Ag", "Ag", "Ag", "Ag", "Ag", "Ag", "Ag", "Ag", "Ag", "Ag", "Ag", "Ag", "Ag", "Ag", "Ag", "Ag", "Ag", "Ag", "Ag", "Ag", "Ag", "Ag", "Ag", "Ag", "Ag", "Ag", "Ag", "Ag"], "positions_A": [[-11.336, 1.047, 19.653], [-11.337, 2.951, 21.326], [-11.335, 2.952, 17.999], [-8.037, 1.049, 19.656], [-8.038, 2.952, 21.328], [-8.039, 2.95, 17.999], [-9.687, 3.906, 19.656], [-9.686, 5.81, 21.326], [-9.681, 5.804, 17.992], [-4.738, 1.05, 19.655], [-4.738, 2.953, 21.326], [-4.742, 2.947, 17.992], [-6.389, 3.905, 19.656], [-6.386, 5.809, 21.328], [-6.384, 5.807, 17.999], [-1.44, 1.05, 19.653], [-1.439, 2.953, 21.323], [-1.438, 2.946, 17.986], [-3.09, 3.904, 19.652], [-3.088, 5.808, 21.326], [-3.087, 5.808, 18.0], [0.007, 0.0, 15.263], [-2.891, -0.0, 15.263], [-5.791, -0.001, 15.266], [-8.683, -0.002, 15.271], [-0.012, 2.857, 15.265], [-2.877, 2.857, 15.264], [-5.749, 2.855, 15.27], [-8.639, 2.856, 15.266], [-10.102, 1.428, 13.226], [-1.443, 4.285, 13.226], [-4.33, 4.285, 13.226], [-7.216, -1.428, 13.226], [-10.102, -1.428, 13.226], [-1.443, 1.428, 13.226], [-4.33, 1.428, 13.226], [-7.216, 1.428, 13.226], [-8.659, 0.0, 11.135], [0.0, 2.857, 11.135], [-2.886, 2.857, 11.135], [-5.773, 2.857, 11.135], [-8.659, 2.857, 11.135], [0.0, 0.0, 11.135], [-2.886, 0.0, 11.135], [-5.773, 0.0, 11.135], [-7.216, -1.428, 9.041], [-10.102, -1.428, 9.041], [-1.443, 1.428, 9.041], [-4.33, 1.428, 9.041], [-7.216, 1.428, 9.041], [-10.102, 1.428, 9.041], [-1.443, 4.285, 9.041], [-4.33, 4.285, 9.041], [-5.773, 2.857, 7.0], [-8.659, 2.857, 7.0], [0.0, 0.0, 7.0], [-2.886, 0.0, 7.0], [-5.773, 0.0, 7.0], [-8.659, 0.0, 7.0], [0.0, 2.857, 7.0], [-2.886, 2.857, 7.0]]}, "structure_after_dft": {"cell_A": [[0.0, 5.714, 0.0], [-11.546, -2.857, 0.0], [0.0, 0.0, 28.328]], "symbols": ["W", "Se", "Se", "W", "Se", "Se", "W", "Se", "Se", "W", "Se", "Se", "W", "Se", "Se", "W", "Se", "Se", "W", "Se", "Se", "Ag", "Ag", "Ag", "Ag", "Ag", "Ag", "Ag", "Ag", "Ag", "Ag", "Ag", "Ag", "Ag", "Ag", "Ag", "Ag", "Ag", "Ag", "Ag", "Ag", "Ag", "Ag", "Ag", "Ag", "Ag", "Ag", "Ag", "Ag", "Ag", "Ag", "Ag", "Ag", "Ag", "Ag", "Ag", "Ag", "Ag", "Ag", "Ag", "Ag"], "positions_A": [[-11.332, 1.059, 19.659], [-11.334, 2.966, 21.323], [-11.335, 2.969, 17.99], [-8.033, 1.062, 19.66], [-8.036, 2.968, 21.326], [-8.041, 2.967, 17.987], [-9.684, 3.923, 19.661], [-9.682, 5.826, 21.327], [-9.677, 5.822, 17.98], [-4.734, 1.066, 19.66], [-4.736, 2.969, 21.327], [-4.742, 2.965, 17.98], [-6.386, 3.919, 19.661], [-6.383, 5.824, 21.326], [-6.378, 5.824, 17.987], [-1.437, 1.068, 19.66], [-1.436, 2.97, 21.326], [-1.436, 2.964, 17.977], [-3.086, 3.916, 19.659], [-3.085, 5.823, 21.323], [-3.084, 5.826, 17.99], [0.014, -0.002, 15.221], [-2.899, -0.002, 15.221], [-5.804, -0.003, 15.222], [-8.692, -0.005, 15.219], [-0.014, 2.85, 15.212], [-2.874, 2.85, 15.212], [-5.741, 2.852, 15.219], [-8.627, 2.854, 15.222], [-10.102, 1.428, 13.195], [-1.443, 4.285, 13.195], [-4.33, 4.285, 13.195], [-7.216, -1.428, 13.195], [-10.102, -1.428, 13.195], [-1.443, 1.428, 13.195], [-4.33, 1.428, 13.195], [-7.216, 1.428, 13.195], [-8.659, 0.0, 11.133], [0.0, 2.857, 11.133], [-2.886, 2.857, 11.133], [-5.773, 2.857, 11.133], [-8.659, 2.857, 11.133], [0.0, 0.0, 11.133], [-2.886, 0.0, 11.133], [-5.773, 0.0, 11.133], [-7.216, -1.428, 9.076], [-10.102, -1.428, 9.076], [-1.443, 1.428, 9.076], [-4.33, 1.428, 9.076], [-7.216, 1.428, 9.076], [-10.102, 1.428, 9.076], [-1.443, 4.285, 9.076], [-4.33, 4.285, 9.076], [-5.773, 2.857, 7.057], [-8.659, 2.857, 7.057], [0.0, 0.0, 7.057], [-2.886, 0.0, 7.057], [-5.773, 0.0, 7.057], [-8.659, 0.0, 7.057], [0.0, 2.857, 7.057], [-2.886, 2.857, 7.057]]}}, {"contact_thickness": "6 planes", "contact_strains": [0.0014, -0.0089], "area_A2": 65.97, "weight": 0.5, "values": {"electron_barrier_eV": 0.564, "hole_barrier_eV": 1.185, "work_function_of_slab_underside_eV": 4.303, "vacuum_level_change_on_adding_sheet_eV": -0.237, "rigid_work_of_separation_J_per_m2": 0.694, "spacing_between_outer_planes_A": 2.767}, "largest_force_eV_per_A": 0.017, "structure_from_learned_potential": {"cell_A": [[0.0, 5.714, 0.0], [-11.546, -2.857, 0.0], [0.0, 0.0, 30.423]], "symbols": ["W", "Se", "Se", "W", "Se", "Se", "W", "Se", "Se", "W", "Se", "Se", "W", "Se", "Se", "W", "Se", "Se", "W", "Se", "Se", "Ag", "Ag", "Ag", "Ag", "Ag", "Ag", "Ag", "Ag", "Ag", "Ag", "Ag", "Ag", "Ag", "Ag", "Ag", "Ag", "Ag", "Ag", "Ag", "Ag", "Ag", "Ag", "Ag", "Ag", "Ag", "Ag", "Ag", "Ag", "Ag", "Ag", "Ag", "Ag", "Ag", "Ag", "Ag", "Ag", "Ag", "Ag", "Ag", "Ag", "Ag", "Ag", "Ag", "Ag", "Ag", "Ag", "Ag", "Ag"], "positions_A": [[-14.624, 1.044, 21.747], [-14.622, 2.948, 23.421], [-14.621, 2.949, 20.094], [-11.324, 1.045, 21.748], [-11.325, 2.949, 23.421], [-11.324, 2.949, 20.094], [-12.974, 3.904, 21.748], [-12.974, 5.807, 23.418], [-12.972, 5.801, 20.081], [-8.025, 1.046, 21.752], [-8.027, 2.95, 23.423], [-8.028, 2.948, 20.094], [-9.676, 3.904, 21.75], [-9.675, 5.807, 23.421], [-9.67, 5.802, 20.088], [-4.726, 1.047, 21.75], [-4.726, 2.951, 23.421], [-4.73, 2.945, 20.087], [-6.378, 3.902, 21.751], [-6.374, 5.807, 23.423], [-6.372, 5.804, 20.094], [0.008, -0.0, 17.357], [-2.891, -0.002, 17.357], [-5.793, 0.001, 17.36], [-8.685, -0.002, 17.364], [-0.014, 2.857, 17.359], [-2.878, 2.855, 17.358], [-5.748, 2.857, 17.363], [-8.638, 2.856, 17.36], [-10.102, 1.428, 15.32], [-1.443, 4.285, 15.32], [-4.33, 4.285, 15.32], [-7.216, -1.428, 15.32], [-10.102, -1.428, 15.32], [-1.443, 1.428, 15.32], [-4.33, 1.428, 15.32], [-7.216, 1.428, 15.32], [-8.659, 0.0, 13.228], [0.0, 2.857, 13.228], [-2.886, 2.857, 13.228], [-5.773, 2.857, 13.228], [-8.659, 2.857, 13.228], [0.0, 0.0, 13.228], [-2.886, 0.0, 13.228], [-5.773, 0.0, 13.228], [-7.216, -1.428, 11.137], [-10.102, -1.428, 11.137], [-1.443, 1.428, 11.137], [-4.33, 1.428, 11.137], [-7.216, 1.428, 11.137], [-10.102, 1.428, 11.137], [-1.443, 4.285, 11.137], [-4.33, 4.285, 11.137], [-5.773, 2.857, 9.042], [-8.659, 2.857, 9.042], [0.0, 0.0, 9.042], [-2.886, 0.0, 9.042], [-5.773, 0.0, 9.042], [-8.659, 0.0, 9.042], [0.0, 2.857, 9.042], [-2.886, 2.857, 9.042], [-4.33, 1.428, 7.0], [-7.216, 1.428, 7.0], [-10.102, 1.428, 7.0], [-1.443, 4.285, 7.0], [-4.33, 4.285, 7.0], [-7.216, -1.428, 7.0], [-10.102, -1.428, 7.0], [-1.443, 1.428, 7.0]]}, "structure_after_dft": {"cell_A": [[0.0, 5.714, 0.0], [-11.546, -2.857, 0.0], [0.0, 0.0, 30.423]], "symbols": ["W", "Se", "Se", "W", "Se", "Se", "W", "Se", "Se", "W", "Se", "Se", "W", "Se", "Se", "W", "Se", "Se", "W", "Se", "Se", "Ag", "Ag", "Ag", "Ag", "Ag", "Ag", "Ag", "Ag", "Ag", "Ag", "Ag", "Ag", "Ag", "Ag", "Ag", "Ag", "Ag", "Ag", "Ag", "Ag", "Ag", "Ag", "Ag", "Ag", "Ag", "Ag", "Ag", "Ag", "Ag", "Ag", "Ag", "Ag", "Ag", "Ag", "Ag", "Ag", "Ag", "Ag", "Ag", "Ag", "Ag", "Ag", "Ag", "Ag", "Ag", "Ag", "Ag", "Ag"], "positions_A": [[-14.621, 1.05, 21.736], [-14.619, 2.957, 23.4], [-14.617, 2.96, 20.068], [-11.32, 1.05, 21.736], [-11.323, 2.957, 23.4], [-11.323, 2.96, 20.068], [-12.971, 3.916, 21.737], [-12.971, 5.818, 23.404], [-12.97, 5.812, 20.055], [-8.021, 1.053, 21.738], [-8.025, 2.958, 23.403], [-8.029, 2.958, 20.065], [-9.673, 3.914, 21.738], [-9.671, 5.817, 23.404], [-9.664, 5.813, 20.059], [-4.723, 1.057, 21.738], [-4.725, 2.96, 23.404], [-4.73, 2.956, 20.059], [-6.375, 3.91, 21.738], [-6.372, 5.815, 23.403], [-6.366, 5.814, 20.066], [0.015, -0.003, 17.299], [-2.9, -0.002, 17.299], [-5.808, -0.002, 17.3], [-8.696, -0.003, 17.297], [-0.017, 2.849, 17.287], [-2.873, 2.849, 17.287], [-5.738, 2.852, 17.296], [-8.624, 2.855, 17.3], [-10.102, 1.428, 15.272], [-1.443, 4.285, 15.272], [-4.33, 4.285, 15.272], [-7.216, -1.428, 15.272], [-10.102, -1.428, 15.272], [-1.443, 1.428, 15.272], [-4.33, 1.428, 15.272], [-7.216, 1.428, 15.272], [-8.659, 0.0, 13.215], [0.0, 2.857, 13.215], [-2.886, 2.857, 13.215], [-5.773, 2.857, 13.215], [-8.659, 2.857, 13.215], [0.0, 0.0, 13.215], [-2.886, 0.0, 13.215], [-5.773, 0.0, 13.215], [-7.216, -1.428, 11.163], [-10.102, -1.428, 11.163], [-1.443, 1.428, 11.163], [-4.33, 1.428, 11.163], [-7.216, 1.428, 11.163], [-10.102, 1.428, 11.163], [-1.443, 4.285, 11.163], [-4.33, 4.285, 11.163], [-5.773, 2.857, 9.114], [-8.659, 2.857, 9.114], [0.0, 0.0, 9.114], [-2.886, 0.0, 9.114], [-5.773, 0.0, 9.114], [-8.659, 0.0, 9.114], [0.0, 2.857, 9.114], [-2.886, 2.857, 9.114], [-4.33, 1.428, 7.092], [-7.216, 1.428, 7.092], [-10.102, 1.428, 7.092], [-1.443, 4.285, 7.092], [-4.33, 4.285, 7.092], [-7.216, -1.428, 7.092], [-10.102, -1.428, 7.092], [-1.443, 1.428, 7.092]]}}], "notes_on_the_results": {"notes": ["some of the sheet's atoms lie about a bond's length from the contact's, so mixed states may lie in its gap"]}, "run_times": ["starting structure from the learned potential PET-MAD, 2 runs (61 to 69 atoms): 48 to 51 s each on 16 vCPUs (Intel Xeon).", "r²SCAN+rVV10 relaxation in our DFT code, 2 runs (61 to 69 atoms): 316 to 674 s each on 16 vCPUs (AMD EPYC, Intel Xeon).", "r²SCAN+rVV10 single point in our DFT code (61 atoms): 242 s on 16 vCPUs (AMD EPYC).", "r²SCAN+rVV10 single points on the whole and its two parts in our DFT code, 2 runs (61 to 69 atoms): 127 to 696 s each on 16 vCPUs (AMD EPYC, Intel Xeon).", "r²SCAN+rVV10 single point in our DFT code (69 atoms): 151 s on 60 vCPUs (AMD EPYC).", "single point in r²SCAN+rVV10, in our DFT code (40 atoms): 127 s on 8 vCPUs (Intel Xeon).", "single point in r²SCAN+rVV10, in our DFT code (48 atoms): 47 s on 16 vCPUs (AMD EPYC)."]}